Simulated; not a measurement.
{"formula": "TlBiTe2", "space_group": "R-3m", "property": "an insulator's quasiparticle gap, as photoemission measures it", "method": {"name": "G₀W₀, starting from the crystal as relaxed in r²SCAN+rVV10", "program": "dft", "settings": {"start": "HSE06"}, "as_run": ["G₀W₀ from HSE06, by the DFT code, on the structure that r²SCAN+rVV10 relaxed in the DFT code, with the screening's full dependence on frequency and without spin–orbit coupling or phonons."], "by_quantity": ["band gap, least direct gap: G₀W₀ from HSE06"], "in_general": "One step of many-body perturbation theory corrects a starting functional's band edges for screened exchange and correlation. Excitons, phonons and spin–orbit coupling, which usually lower absorption edges, are left out. Started from r²SCAN it averaged 0.1 eV above 24 simple solids' measured gaps, and started from HSE06 0.3, scattering by 0.2. From r²SCAN, shallow filled d levels left gaps too narrow, by 1.4 eV in CuCl and 0.5 in ZnO, probably partly because our basis is incomplete. The DFT code calculates the quasiparticle levels. Our own scripts extrapolate them in plane waves and k-points, interpolate the corrections onto the crystal's denser bands, and for heavy atoms may estimate spin–orbit coupling from its effect in r²SCAN."}, "notes": ["G₀W₀ from HSE06, by the DFT code, on the structure that r²SCAN+rVV10 relaxed in the DFT code, with the screening's full dependence on frequency and without spin–orbit coupling or phonons."], "caution": "Some of these results are doubtful; see the notes after them.", "structure": {"cell": {"a": 4.522, "c": 23.504}, "sites": [["Tl", "3a", 0, 0, 0], ["Bi", "3b", 0, 0, 0.5], ["Te", "6c", 0, 0, 0.242]], "relaxed_in": "r²SCAN+rVV10", "starting_structure": "a calculated one from the Materials Project"}, "values": {"band_gap_by_G₀W₀_from_HSE06_in_eV": 0.8, "least_direct_gap_by_G₀W₀_from_HSE06_in_eV": 0.8, "excess_of_the_least_direct_gap_over_the_band_gap_by_G₀W₀_from_HSE06_in_eV": 0}, "notes_on_the_results": {"notes": ["Band gap by G₀W₀: 0.80 eV, direct, at Γ. Other k-points, in another valley or along a flat band, lie so near an edge in energy that whether the gap is direct is too close to tell. Taken at face value, the valence band is 0.03 eV lower at a point near k = (0.13, 0, 1.15) than at Γ. Here k is in the reciprocal axes of the conventional cell.", "In HSE06, G₀W₀'s two edge states lie 0.67 eV apart. With bare exact exchange in place of HSE06's exchange and correlation they would lie 3.9 eV apart, so screening takes back 3.1 eV. The quasiparticles' weights Z are 0.78 at the top and 0.79 at the bottom.", "Convergence: 108 k-points, with the screening and the empty bands cut off at 100 eV, give an unconverged 0.69 eV. Extrapolating the mesh, from 49 and 108 points, changes that by −0.01 eV. Extrapolating the basis, by runs with harder PAW files and cutoffs of up to 260 eV on a coarser mesh, from r²SCAN, and by a remainder that is fitted to higher cutoffs in small cells, changes it by +0.11 eV. The numerical error is about ±0.06 eV, mostly from the basis.", "Spin–orbit coupling on Bi, Te and Tl can narrow the gap by tenths of an eV or more where their p or d states form a band edge, above all a degenerate one. It leaves r²SCAN with a least direct gap of 0.24 eV, too narrow to rule out an inversion of the bands, so its effect isn't estimated."], "on_the_method": {"caveats": ["Spin–orbit coupling on Bi, Te and Tl can narrow the gap by tenths of an eV or more where their p or d states form a band edge, above all a degenerate one. It leaves r²SCAN with a least direct gap of 0.24 eV, too narrow to rule out an inversion of the bands, so its effect isn't estimated.", "The numerical error is about ±0.06 eV, mostly from the basis."], "uncertainty_of_the_calculation": {"band gap": "0.06 eV"}}}, "run_times": {"this_calculation": ["G₀W₀@HSE06 quasiparticle energies with their ground state (4 atoms, 49 k-points, 345 bands, 100 eV screening cutoff): 59 s on 4 vCPUs (AMD EPYC).", "G₀W₀@HSE06 quasiparticle energies with their ground state (4 atoms, 108 k-points, 345 bands, 100 eV screening cutoff): 36 s on 16 vCPUs (Intel Xeon).", "G₀W₀@r²SCAN quasiparticle energies with their ground state, 4 runs (4 atoms, 4 k-points): from 10 s (345 bands, 100 eV screening cutoff) to 47 s (1,359 bands, 260 eV screening cutoff) on 4 vCPUs (AMD EPYC), summing to 89 s.", "r²SCAN+rVV10 single point with band energies (4 atoms, 196 k-points, bands at 21 k-points): 9 s on 4 vCPUs (AMD EPYC).", "r²SCAN single point, 2 runs (4 atoms): 7 s (64 k-points) and 10 s (256 k-points) on 4 vCPUs (AMD EPYC).", "r²SCAN single point with band energies, 5 runs (4 atoms): from 5 s (196 k-points, bands at 11 k-points) to 15 s (196 k-points, bands at 98 k-points) on 4 vCPUs (AMD EPYC), summing to 37 s.", "r²SCAN+SOC single point with band energies (4 atoms, 108 k-points, with a search for the band edges over many further k-points): 28 s on 16 vCPUs (AMD EPYC).", "r²SCAN+SOC single point with band energies (4 atoms, 108 k-points, bands at 7 k-points): 8 s on 4 vCPUs (AMD EPYC).", "Together these used 32 vCPU-minutes."]}}